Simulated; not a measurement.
{"formula": "Sb1.5Bi0.5Se3", "space_group": "Pnma", "property": "random alloy", "of": {"alloy": "(Sb1-xBix)2Se3", "x": 0.25}, "method": {"name": "r²SCAN+rVV10 on a special quasirandom cell of 80 atoms, at 0 K and without the entropy of mixing; the gap is HSE06's without spin–orbit coupling, self-consistent on one k-point, plus what a dense mesh adds in the end members, and with degenerate band edges averaged", "program": "The DFT code, and icet 4.0 for the arrangement", "known_error": "In our tests on 56 compounds of Tl, Pb or Bi, HSE06 without spin–orbit coupling missed the measured gap by 0.5 eV on average, and was usually too wide; in 15 alloys, mostly of tetrahedral semiconductors, its bowing was 0.2 eV off on average."}, "notes": ["A point with no name holds a band edge of an end member, and in the alloy may lie on a valley's slope.", "The distances are means over each shared site's 3 or 5 nearest atoms.", "Bi is spread evenly over 2 kinds of site, though real atoms may prefer one.", "The formation energy is relative to rhombohedral Sb, rhombohedral Bi and trigonal Se.", "Coordinates of k are in the reciprocal axes of the conventional cell."], "caution": "Some of these results are doubtful; see the notes after them.", "structure": {"cell": {"a": 12.015, "b": 4.023, "c": 11.588}, "sites": [[{"Sb": 0.75, "Bi": 0.25}, "4c", 0.0267, 0.25, 0.1706], [{"Sb": 0.75, "Bi": 0.25}, "4c", 0.3528, 0.25, 0.961], ["Se", "4c", 0.0531, 0.25, 0.6301], ["Se", "4c", 0.2118, 0.25, 0.3049], ["Se", "4c", 0.3727, 0.25, 0.5533]], "relaxed_in": "r²SCAN+rVV10", "starting_structure": "one between the relaxed Sb2Se3 and Bi2Se3, both begun in the structure of Sb2Se3, which is a measured one from the Crystallography Open Database"}, "values": {"band_gap_eV": 1.45, "band_gap_with_spin_orbit_eV": 1.18, "gap_type": null, "valence_top_at": "near k = (0, 0, 0.18)", "conduction_bottom_at": "near k = (0, 0, 0.18)", "gaps_to_the_conduction_edge_at_other_points_eV": {"near k = (0.27, 0.29, 0)": 1.61, "near k = (0, 0.14, 0)": 1.61, "zone-boundary point k = (0.5, 0, 0)": 1.67}, "bowing_at_this_x_eV": 0.12, "bowing_with_spin_orbit_eV": 0.51, "end_members_gaps_in_this_structure_eV": {"Sb2Se3": 1.45, "Bi2Se3": 1.54}, "mixing_energy_meV_per_atom": 0.5, "interaction_parameter_eV_per_shared_site": 0.007, "formation_energy_eV_per_atom": -0.323, "density_g_per_cm3": 6.21, "volume_Å3_per_atom": 28.01, "volume_above_vegards_law_percent": 0.2, "mean_nearest_neighbour_distances_Å": {"Sb–Se": 2.78, "Bi–Se": 2.88}}, "ground_state": {"method": "r²SCAN+rVV10", "program": "dft", "energy_above_hull_meV_per_atom": 3}, "notes_on_the_results": {"notes": ["The direct and indirect gaps are too close to tell which is the smaller.", "The gap with spin–orbit coupling is HSE06's, less the 0.27 eV that the coupling takes from r²SCAN+rVV10's gap in this cell.", "The structure is the supercell's average, in Sb2Se3's symmetry, and the atoms lie up to 0.14 Å from its sites. A learned potential took the relaxation's first steps, and DFT finished it.", "Another structure of this formula, one from Alexandria in space group P2_1/m, lies 20 meV per atom above the crystal."]}, "run_times": {"this_property": ["r²SCAN+rVV10 single point, 2 runs (20 atoms): 16 s (12 k-points) and 2.4 min (20 k-points, spin-polarised) on 4 vCPUs.", "r²SCAN+rVV10 relaxation (20 atoms, 20 k-points, 9 steps): 46 s on 16 vCPUs (Intel Xeon).", "r²SCAN+rVV10 relaxation (20 atoms, 84 k-points, 6 steps): 5 s on one H100 GPU.", "r²SCAN+rVV10 single point with band energies, 3 runs (20 atoms, 20 k-points): from 31 s (bands at 41 k-points) to 59 s (bands at 37 k-points) on 4 vCPUs, summing to 2.2 min.", "r²SCAN+rVV10+SOC single point with band energies (20 atoms, 12 k-points, bands at 15 k-points): 2.5 min on 4 vCPUs (Intel Xeon Platinum 8375C).", "The learned potential PET-MAD, first guess at the structure, which DFT may not use (20 atoms): 19 s on 4 vCPUs (AMD EPYC).", "r²SCAN+rVV10 single point, 3 runs (20 atoms): from 22 s (32 k-points) to 36 s (20 k-points, spin-polarised) on 4 vCPUs (AMD EPYC), summing to 82 s.", "r²SCAN+rVV10 relaxation, 3 runs: from 15 s (20 atoms, 84 k-points, 2 steps) to 3.0 min (80 atoms, 2×2×2 k-mesh, 8 steps) on 16 vCPUs (AMD EPYC), summing to 3.7 min.", "r²SCAN+rVV10 single point with band energies, 5 runs: from 17 s (20 atoms, 20 k-points, bands at 22 k-points) to 57 s (80 atoms, 1 k-point, bands at 5 k-points) on 16 vCPUs (AMD EPYC), summing to 2.4 min.", "r²SCAN+rVV10 single point with band energies, 2 runs (20 atoms, 4 k-points, bands at 6 k-points): 18 to 20 s each on 4 vCPUs (AMD EPYC).", "The learned potential PET-MAD, relaxations of the shaken end members, with the choice of their supercell (80 atoms): 34 s on 4 vCPUs (Intel Xeon).", "HSE06 single point with band energies, 2 runs (20 atoms, 32 k-points, bands at 6 k-points): 35 to 50 s each on 32 vCPUs (AMD EPYC).", "HSE06 single point with band energies, 2 runs (20 atoms, 4 k-points, bands at 6 k-points): 80 to 95 s each on 16 vCPUs (AMD EPYC).", "icet and the learned potential PET-MAD, search for a special quasirandom structure, and its relaxation to start DFT from (80 atoms): 92 s on 4 vCPUs (AMD EPYC).", "r²SCAN+rVV10+SOC single point with band energies, 3 runs: from 16 s (20 atoms, 4 k-points, bands at 6 k-points) to 1.9 min (80 atoms, 1 k-point, bands at 1 k-point) on 16 vCPUs (AMD EPYC), summing to 2.5 min.", "HSE06 single point with unfolded bands (80 atoms, 1 k-point, bands at 4 k-points): 48 min on 32 vCPUs (AMD EPYC).", "Together these used 30 vCPU-hours and 5 s of an H100.", "Of these, the runs added for a random alloy's supercell (methods run: r²SCAN+rVV10, a learned potential, HSE06, r²SCAN+rVV10+SOC) used 30 vCPU-hours and 5 s of an H100.", "A calculation may also rest on runs that weren't added for it.", "Its runs, timed or not, include those on its pure end members."]}}